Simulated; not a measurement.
{"material": "W", "space_group": "Im-3m (229)", "method": "Plane-wave PAW DFT in our DFT code, on a perfect, fully ordered crystal, which may really be disordered, or stable only at another pressure or temperature. The main method, r²SCAN, relaxed it at 0 K within its space group, and searched its primitive cell for a lower electronic or magnetic state. Its Fermi surface is in r²SCAN, PBEsol, LAK (the meta-GGA of Lebeda, Aschebrock and Kümmel), HSE06 and r²SCAN with spin–orbit coupling, all from that structure and any moments, with no further search. Spin–orbit coupling is left out unless it's named. The interpolated bands were cut into sheets at a row of energies, for a thermal mean at 295 K, and Chambers's formula was summed over the electrons' semiclassical orbits on them, without magnetic breakdown. Except in any section on phonons, the scattering isn't calculated. Every state is assumed to have either the same mean free path λ or the same relaxation time, whose size then cancels from the weak-field Hall coefficient. In r²SCAN, PBEsol, LAK and HSE06 the sheets are the program's coarser ones, since the run with the usual ones failed. The Hall tensors for assumed scattering in r²SCAN, PBEsol, LAK and HSE06, at 295 K, and any bands' parts of them, come instead from further runs, in which our own code summed the weak-field limit of Chambers's formula over the sheets' triangles, with no orbits. Those sheets were cut at the usual accuracy, though in PBEsol without the program's optional refinement.", "definitions": "The Hall tensor R is that of E = (R B) × J, and is negative for electrons. Its mean is a third of its trace. The Hall density is 1/|eR|, from that mean, and counts the carriers only for a single round pocket. ρλ is the resistivity times an equal path, and its mean is that of the mean conductivity. The Hall mobility is the size of the mean R over the mean resistivity, so in an anisotropic metal it mixes directions. It's left out where the anisotropy is extreme, or puts it above the mobility for every choice of axes. The ballistic conductance is per area of the named plane. x lies along a, y in the plane of a and b, and z at right angles to both.", "tests": "Our tests, as shares of a Hall tensor's largest component (or of 0.5e-10 m³/C, if that is more), for assumed scattering: in the main method, finer meshes and sheets moved about 4,000 metals' tensors at 0 K by a median 0.3%, about one in 100 by over 10%, and the worst by 56%. Our own sum over the triangles stands in for the orbits where the usual sheets failed, where ρλ differs over tenfold between directions, or where the tensors at 0 and 295 K lie very far apart. In PBEsol, VASP with BoltzTraP2 repeated 131 cells of up to 8 atoms within a median 2.5% for equal paths and 5% for equal times, though a tenth were over about 20% off, and the worst 73%. The finer settings moved the mean transverse magnetoresistance at 100 T nm by a median 0.3% of itself and up to 20%, where it's over 0.001%. HSE06's k-mesh is twice as coarse as the others', and neither it nor the phonons' meshes were tested.", "lab_check": "Our Hall coefficients missed their lab check, which was fixed beforehand for equal paths. In 16 nonmagnetic elements at room temperature, the main method's differed from the measured ones by a median 59%, and had the wrong sign in 5 of the 14 that aren't near zero. For equal times they differed by 41%, with one of those signs wrong and another value near zero, and with the phonons' own scattering by 24% (in 15), with none wrong. Most of the measurements were taken at second hand, and one doubtful one was left out.", "series": ["Wiring metals, liners' compounds and the leading candidates: Hall coefficients", "Elemental metals: Hall coefficients"], "doubts": ["Some of these results are doubtful; see the notes after them."], "with_the_phonons'_scattering": {"method": "The linearised Boltzmann equation was solved at 295 K, at each functional's own 0 K lattice and without spin–orbit coupling, with harmonic phonons and their couplings from density-functional perturbation theory. It leaves out thermal expansion, anharmonicity, defects and all other scattering. The mean free path is ρλ over the resistivity, averaged over three axes.", "by_method": {"r²SCAN": {"Hall_coefficient_1e-10_m3_C": 1.26, "resistivity_uohm_cm": 4.93, "mean_free_path_nm": 18.0, "Hall_mobility_cm2_V_s": 26.0, "cell_lengths_A": [3.169, 3.169, 3.169]}, "PBEsol": {"Hall_coefficient_1e-10_m3_C": 1.52, "resistivity_uohm_cm": 5.04, "mean_free_path_nm": 15.6, "Hall_mobility_cm2_V_s": 30.0, "cell_lengths_A": [3.154, 3.154, 3.154]}, "RPBE": {"Hall_coefficient_1e-10_m3_C": 1.51, "resistivity_uohm_cm": 5.54, "mean_free_path_nm": 15.7, "Hall_mobility_cm2_V_s": 27.0, "cell_lengths_A": [3.197, 3.197, 3.197]}}, "the_resistivity's_lab_check": "This method passed its lab check on elemental metals. At room temperature the main method differed from the measured phonon-limited resistivities of 7 nonmagnetic cubic metals by 8% on average (6 too low), and gave no value for one hexagonal one. In the one magnet, whose scattering by spins it leaves out, it was 55% too low. It differed from less certain values for Ru by 13% on average (all too low)."}, "Hall_coefficient_at_295_K_for_assumed_scattering_1e-10_m3_C": {"r²SCAN": {"equal_mean_free_paths": -0.515, "equal_relaxation_times": 0.23}, "PBEsol": {"equal_mean_free_paths": -0.768, "equal_relaxation_times": 0.43}, "LAK": {"equal_mean_free_paths": -0.982, "equal_relaxation_times": -0.27}, "HSE06": {"equal_mean_free_paths": -0.823, "equal_relaxation_times": -0.193}, "r²SCAN with spin–orbit coupling": {"equal_mean_free_paths": 0.051, "equal_relaxation_times": 0.651}}, "its_mean_for_equal_paths": {"sign": "The methods disagree on its sign.", "range_across_methods_1e-10_m3_C": 1.03, "as_percent_of_their_mean_size": 160.0, "equal_times_give_the_opposite_sign_in": ["r²SCAN", "PBEsol"]}, "from_that_mean": {"r²SCAN with spin–orbit coupling": {"sign": "as of holes", "Hall_density_1e22_per_cm3": 121.0, "Hall_density_per_atom": 19.3, "Hall_mobility_for_each_nm_of_path_cm2_V_s": 0.0502}}, "by_band_in_r²SCAN_for_equal_paths": {"about": "The bands near the Fermi level, upwards in energy, but for those with next to no part. Two that a screw axis sticks together on a face of the zone count as one.", "bands": [{"percent_of_the_conductivity": 45.5, "part_of_the_mean_Hall_coefficient_1e-10_m3_C": 1.78}, {"percent_of_the_conductivity": 51.3, "part_of_the_mean_Hall_coefficient_1e-10_m3_C": -1.77}, {"percent_of_the_conductivity": 3.2, "part_of_the_mean_Hall_coefficient_1e-10_m3_C": -0.529}]}, "magnetoresistance": {"about": "The rise of the resistivity in a field, in % and to no finer than 0.001, for equal paths. It depends only on the field times the path. A mean is over fields and currents along x, y and z. These values have no lab check.", "transverse_mean": {"r²SCAN": {"100 T nm": 0.96, "1000 T nm": 33.0}, "PBEsol": {"100 T nm": 1.1, "1000 T nm": 34.0}, "LAK": {"100 T nm": 0.99, "1000 T nm": 31.0}, "HSE06": {"100 T nm": 0.98, "1000 T nm": 32.0}, "r²SCAN with spin–orbit coupling": {"100 T nm": 0.47, "1000 T nm": 29.0}}, "longitudinal_mean": {"r²SCAN": {"100 T nm": 0.049, "1000 T nm": 0.72}, "PBEsol": {"100 T nm": 0.072, "1000 T nm": 1.0}, "LAK": {"100 T nm": 0.043, "1000 T nm": 0.62}, "HSE06": {"100 T nm": 0.041, "1000 T nm": 0.61}, "r²SCAN with spin–orbit coupling": {"100 T nm": 0.032, "1000 T nm": 0.83}}}, "Fermi_surface": {"r²SCAN": {"rho_lambda_1e-16_ohm_m2": 8.89, "mean_speed_1e5_m_s": 10.2, "ballistic_conductance_1e15_S_m2": {"(001)": 0.884, "(110)": 0.802, "(111)": 0.844}}, "PBEsol": {"rho_lambda_1e-16_ohm_m2": 8.1, "mean_speed_1e5_m_s": 9.68, "ballistic_conductance_1e15_S_m2": {"(001)": 0.963, "(110)": 0.884, "(111)": 0.928}}, "LAK": {"rho_lambda_1e-16_ohm_m2": 10.2, "mean_speed_1e5_m_s": 10.5, "ballistic_conductance_1e15_S_m2": {"(001)": 0.781, "(110)": 0.698, "(111)": 0.736}}, "HSE06": {"rho_lambda_1e-16_ohm_m2": 9.96, "mean_speed_1e5_m_s": 11.5, "ballistic_conductance_1e15_S_m2": {"(001)": 0.796, "(110)": 0.713, "(111)": 0.75}}, "r²SCAN with spin–orbit coupling": {"rho_lambda_1e-16_ohm_m2": 10.2, "mean_speed_1e5_m_s": 9.68, "ballistic_conductance_1e15_S_m2": {"(001)": 0.764, "(110)": 0.695, "(111)": 0.734}}}, "at_0_K": {"Hall_coefficient_1e-10_m3_C": {"r²SCAN": {"equal_mean_free_paths": -0.468, "equal_relaxation_times": 0.224}}, "largest_change_of_a_component_with_finer_meshes_and_sheets_in_r²SCAN": {"equal_mean_free_paths": {"1e-10_m3_C": 0.01, "percent_of_the_largest_component": 2.1}, "equal_relaxation_times": {"1e-10_m3_C": 0.005, "percent_of_the_largest_component": 2.3}}}, "copper_calculated_likewise": {"Hall_coefficient_at_295_K_1e-10_m3_C": {"with_the_phonons'_scattering": {"r²SCAN": -0.399, "PBEsol": -0.389, "RPBE": -0.477}, "equal_mean_free_paths": {"r²SCAN": -0.357, "PBEsol": -0.358, "LAK": -0.35, "HSE06": -0.375}, "equal_relaxation_times": {"r²SCAN": -0.452, "PBEsol": -0.453, "LAK": -0.444, "HSE06": -0.472}}, "transverse_magnetoresistance_at_100_T_nm_percent": {"r²SCAN": 0.027, "PBEsol": 0.027, "LAK": 0.027, "HSE06": 0.028}}, "structure_in_r²SCAN": {"conventional_cell": {"lengths_A": [3.169, 3.169, 3.169], "angles_deg": [90.0, 90.0, 90.0]}, "primitive_vectors_A": [[-1.5845, 1.5845, 1.5845], [1.5845, -1.5845, 1.5845], [1.5845, 1.5845, -1.5845]], "fractional_sites": [["W", 0.0, 0.0, 0.0]]}, "notes_on_the_results": {"doubts": ["The mean Hall coefficient's sign depends on the scattering: r²SCAN's for equal paths is the opposite of that for equal times and the phonons' own scattering in r²SCAN, PBEsol and RPBE, and so may be wrong.", "In r²SCAN its bands' parts of the mean Hall coefficient for equal paths nearly cancel, so unequal scattering could change even its sign."]}, "run_times": ["r²SCAN relaxation of the crystal, with a search for lower electronic states, in our DFT code (1 atoms): 16 s on 16 vCPUs (AMD EPYC).", "r²SCAN Fermi sheets at 295 K, with their orbits in a magnetic field, in our DFT code, in which at least one calculation stopped for want of memory: 18 s on 16 vCPUs (AMD EPYC).", "r²SCAN Fermi sheets at 295 K, with their orbits in a magnetic field, in our DFT code (1 atoms): 33 s on 16 vCPUs (AMD EPYC).", "r²SCAN Fermi sheets at 0 K, with their orbits in a magnetic field, in our DFT code, 2 runs (1 atoms): 14 to 103 s each on 16 vCPUs (AMD EPYC, Intel Xeon).", "PBEsol Fermi sheets at 295 K, with their orbits in a magnetic field, in our DFT code, in which at least one calculation stopped for want of memory: 13 s on 16 vCPUs (AMD EPYC).", "PBEsol Fermi sheets at 295 K, with their orbits in a magnetic field, in our DFT code (1 atoms): 28 s on 16 vCPUs (AMD EPYC).", "LAK Fermi sheets at 295 K, with their orbits in a magnetic field, in our DFT code, in which at least one calculation stopped for want of memory: 54 s on 16 vCPUs (Intel Xeon).", "LAK Fermi sheets at 295 K, with their orbits in a magnetic field, in our DFT code (1 atoms): 30 s on 16 vCPUs (AMD EPYC).", "HSE06 Fermi sheets at 295 K, with their orbits in a magnetic field, in our DFT code, in which at least one calculation stopped for want of memory: 18 s on 16 vCPUs (AMD EPYC).", "HSE06 Fermi sheets at 295 K, with their orbits in a magnetic field, in our DFT code (1 atoms): 25 s on 16 vCPUs (AMD EPYC).", "r²SCAN with spin–orbit coupling Fermi sheets at 295 K, with their orbits in a magnetic field, in our DFT code (1 atoms): 329 s on 16 vCPUs (Intel Xeon).", "r²SCAN phonons and their Hall coefficient, in our DFT code (1 atoms): 341 s on 32 vCPUs (Intel Xeon).", "PBEsol relaxation of the crystal, with a search for lower electronic states, in our DFT code (1 atoms): 10 s on 32 vCPUs (AMD EPYC).", "PBEsol phonons and their Hall coefficient, in our DFT code (1 atoms): 252 s on 32 vCPUs (Intel Xeon).", "RPBE relaxation of the crystal, with a search for lower electronic states, in our DFT code (1 atoms): 10 s on 32 vCPUs (AMD EPYC).", "RPBE phonons and their Hall coefficient, in our DFT code (1 atoms): 190 s on 32 vCPUs (Intel Xeon).", "r²SCAN Fermi sheets at 295 K, for the sum over their triangles, in our DFT code (1 atoms): 72 s on 16 vCPUs (AMD EPYC).", "PBEsol Fermi sheets at 295 K, for the sum over their triangles, in our DFT code (1 atoms): 24 s on 16 vCPUs (Intel Xeon).", "LAK Fermi sheets at 295 K, for the sum over their triangles, in our DFT code, 2 runs (1 atoms): 64 to 182 s each on 16 vCPUs (AMD EPYC, Intel Xeon).", "HSE06 Fermi sheets at 295 K, for the sum over their triangles, in our DFT code, 2 runs (1 atoms): 45 to 102 s each on 16 vCPUs (AMD EPYC)."]}